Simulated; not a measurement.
{"formula": "Bi4Si3O12", "space_group": "I-43d", "property": "relaxed structure and ground state", "method": {"name": "revPBE", "program": "dft", "in_general": "The crystal is relaxed with density functional theory in a plane-wave PAW code, using revPBE, a GGA functional, with spin. DFT starts from a learned potential's guess (PET-MAD or PET-OMat) where that lies near the starting structure, and from the starting structure too where the guess goes far. A few collinear magnetic orders are tried wherever a moment survives, and the relaxation keeps the starting symmetry unless such an order lowers it. All this is at 0 K, for perfectly ordered crystals, without zero-point energy, spin–orbit coupling, a Hubbard U or long-range dispersion forces.", "caveats": ["Spin–orbit coupling, which is left out, may narrow this gap. In our tests on 266 insulators with bismuth, pooled over methods from PBE and r²SCAN to hybrids and G₀W₀, it took 0.45 eV off the gap in the median, and up to 1.7."]}, "structure": {"cell": {"a": 10.587}, "sites": [["Bi", "16c", 0.0891, 0.0891, 0.0891], ["Si", "12a", 0.375, 0, 0.25], ["O", "48e", 0.0398, 0.1168, 0.6906]], "relaxed_in": "revPBE", "starting_structure": "a measured one from the Crystallography Open Database", "before_relaxation": {"space_group": "I-43d", "cell": {"a": 10.287}, "sites": [["Bi", "16c", 0.0849, 0.0849, 0.0849], ["Si", "12a", 0.375, 0, 0.25], ["O", "48e", 0.0389, 0.119, 0.691]]}}, "values": {"volume_Å3_per_atom": 15.61, "density_g_per_cm3": 6.23, "formation_energy_eV_per_atom": -1.865, "band_gap_eV": 3.93, "least_direct_gap_eV": 4.02, "magnetic_order": "none"}, "measured": ["Measured at an unlisted temperature: a = 10.287 Å (Zeitschrift für Kristallographie 212, 48, 1997; COD 9011510). The relaxed volume is 9.0% larger. In the measured cell, the relaxed fractional coordinates put every atom within 0.08 Å of its measured place."], "notes_on_the_results": {"notes": ["Relaxed Bi₄Si₃O₁₂: space group I-43d, 38 atoms in the primitive cell, 15.61 Å³ per atom, 6.23 g/cm³", "Neighbours: Bi has 6 O (3 at 2.20 and 3 at 2.70 Å) [BiO₃ trigonal pyramid]. Si has 4 O at 1.65 Å [SiO₄ tetrahedron, angles 107 to 114°]. O has 1 Si at 1.65 Å and 2 Bi at 2.20 and 2.70 Å. The shortest Bi–Si distance is 3.60 Å and Bi–Bi 3.89 Å.", "Formation energy: −1.865 eV per atom, from rhombohedral Bi (space group R-3m), Si (space group Fd-3m) and O₂ molecules.", "Magnetism: no moments survive from a start with parallel spins.", "Band gap (revPBE): 3.93 eV, indirect, from H to a point near k = (0.53, 0, 0). At their nearest, the two edges' k-points lie 0.28 Å⁻¹ apart. The least direct gap is 4.02 eV, at a point near k = (0.67, 0, 0). Spin–orbit coupling, which is left out, may narrow this gap. In our tests on 266 insulators with bismuth, pooled over methods from PBE and r²SCAN to hybrids and G₀W₀, it took 0.45 eV off the gap in the median, and up to 1.7. Here k is in the reciprocal axes of the conventional cell."]}, "run_times": {"this_calculation": ["The learned potential PET-MAD, first guess at the structure, which DFT may not use (38 atoms): 10 s on 4 vCPUs (AMD EPYC).", "revPBE single point, 2 runs (38 atoms): 19 s (4×4×4 k-mesh) and 40 s (3×3×3 k-mesh, spin-polarised) on 4 vCPUs (AMD EPYC).", "revPBE relaxation (38 atoms, 3×3×3 k-mesh, 7 steps): 96 s on 4 vCPUs (AMD EPYC).", "revPBE single point with band energies, 4 runs (38 atoms, 3×3×3 k-mesh): from 17 s (bands at 19 k-points) to 59 s (bands at 23 k-points) on 16 vCPUs, summing to 1.9 min.", "revPBE single point with band energies (38 atoms, 3×3×3 k-mesh, bands at 4 k-points): 25 s on 4 vCPUs (AMD EPYC).", "Together these used 43 vCPU-minutes."]}}